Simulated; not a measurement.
{"formula": "FeTe2", "space_group": "Pnnm", "property": "point defect", "of": {"defect": "Se on Te's site"}, "method": {"name": "HSE06 supercell at one k-point, with the atoms held where r²SCAN left them after a search in PBEsol, and corrected for its size", "program": "VASP 6.6.1, with our DFT code for the band gap and the permittivities, and pydefect 0.10.1 for the correction", "known_error": "This sort of defect wasn't checked systematically, but donors' levels deeper than 0.1 eV were 0.3 eV from measured ones on average, and anion vacancies' 0.5 eV."}, "notes": ["Charges from +2 to −2 were calculated, in a supercell of 48 atoms whose images lie 10.5 Å apart. There, at one mean-value k-point, away from Γ, VASP relaxed 15 defect structures with PBEsol, and then, with r²SCAN, the best at each charge that the defect held. A relaxation stops, often at its first step in the second functional, once it is predicted to gain under 4 meV more in the first or 8 meV in the second, and that gain is counted. One that runs out of steps may have up to 50 meV left. The size correction (after Kumagai and Oba) uses a static permittivity of 21 to 32 by axis.", "An electron that might trap itself beside it wasn't sought. Only the nearest neighbours are listed, so longer bonds may be left out.", "HSE06 may make the gap of a non-magnetic compound of Fe far too wide, as it does pyrite's by over 1 eV, so levels may lie nearer one edge or both than is given."], "caution": "Some of these results are doubtful; see the notes after them.", "structure": {"cell": {"a": 5.246, "b": 6.246, "c": 3.88}, "sites": [["Fe", "2a", 0, 0, 0], ["Te", "4g", 0.2241, 0.363, 0]], "relaxed_in": "r²SCAN", "starting_structure": "a calculated one from the Materials Project"}, "values": {"host_band_gap_eV": 1.09, "stable_charges": [0], "transition_levels": []}, "ground_state": {"method": "r²SCAN", "program": "our DFT code", "energy_above_hull_meV_per_atom": 25, "magnetic_order": "none"}, "notes_on_the_results": {"notes": ["VASP then ran HSE06 on one of the defect's structures and on the perfect cell, with the atoms held. Those are the states that were stable in r²SCAN or might become so, and the hybrid hasn't tested any other charge. The valence-band top is the perfect cell's highest level, moved by r²SCAN's step from its k-point to the true top, and the gap of 1.1 eV is HSE06's by our DFT code. These values leave out spin–orbit coupling, which narrows the ground state's gap by 0.02 eV.", "The defect is neutral at every Fermi level, with no level found in the gap. No positive state was found to be stable in the gap. No negative state was found to be stable in the gap.", "Counting from the valence-band top, the study from r²SCAN's energies, in the same gap, has no level in the gap.", "At a charge of 0, it has 3 Fe at 2.49 Å and 1 Te at 2.88 Å, where Te had 3 Fe at 2.56 Å and 1 Te at 2.91 Å.", "At a charge of 0, HSE06 leaves a force of 0.8 eV/Å, net of any in the perfect cell, on an atom, so that state might gain up to some tenths of an eV by relaxing.", "The remaining notes are on the crystal's structure and ground state.", "In r²SCAN, a gap as narrow as this crystal's is often half the real one, or less."]}, "run_times": {"this_property": ["Our DFT code, r²SCAN single point (6 atoms, 72 k-points): 6 s on 4 vCPUs (AMD EPYC).", "Our DFT code, HSE06 single point with band energies (6 atoms, 175 k-points, bands at 8 k-points): 2.1 min on 16 vCPUs (AMD EPYC).", "Our DFT code, r²SCAN single point with band energies (6 atoms, 180 k-points, bands at 4 k-points): 8 s on 4 vCPUs (AMD EPYC).", "Our DFT code, r²SCAN DFPT Γ-point phonons, permittivity and Born charges with their ground state (6 atoms, 200 k-points, further k-points of its own for the field's response): 41 s on 16 vCPUs (AMD EPYC).", "pydefect, finite-size charge corrections, 12 runs: 2 to 4 s each on 4 vCPUs (AMD EPYC), summing to 36 s.", "Its runs, timed or not, include those on the perfect crystal, and the semilocal search for the defect's structures."]}}